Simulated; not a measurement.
{"formula": "Cs6H5I", "space_group": "C2/m", "property": "orbital make-up of the electronic states", "method": {"name": "r²SCAN+rVV10, with Löwdin's projections of the states", "program": "our DFT code", "known_error": "In our tests on 61 crystals, our DFT code and VASP agreed within 0.05 eV on a centre and 1 point on a share nine times in ten, but another choice of orbitals often changes a share by 10 to 60% of itself, and typically moves a centre by 0.1 eV, or by 0.3 for an early metal's d and 0.7 for a metal's p."}, "notes": ["Our DFT code projects the states on free atoms' orbitals, made orthogonal by Löwdin's method, and our own script averages over energy, so counts and shares are approximate.", "A shell's centre is the mean energy of the middle 80% of its filled states, over all its element's atoms, and its marks are the means around their 10% and 90% points. Its count includes its share of the bonds, so a formally empty shell has one too.", "Energies are from the valence-band top, and states are counted down to −12 eV, or −17 for Cs 5p and I 5p. A shell may have gaps between its marks, so its centre is a mean and needn't be a level. Weight in a distant band can pull a mark far out, and the centre too.", "The shares of the highest filled and the lowest empty state are means over any states that are degenerate with them. Those within 0.3 eV can differ, since a flatter band nearby can outweigh that state.", "The empty d shell of Cs isn't projected on, so the other atoms' shares take in part of that weight.", "These states are calculated without spin–orbit coupling, which would split Cs 5p and I 5p.", "The remaining notes are on the crystal's structure and ground state.", "The gap in r²SCAN+rVV10 is typically 20 to 30% too narrow, by our tests."], "caution": "Some of these results are doubtful; see the notes after them.", "values": {"filled_shells": {"Cs 5p": {"electrons_per_atom": 6.0, "centre_eV": -8.29, "lower_mark_eV": -8.7, "upper_mark_eV": -8.0}, "H 1s": {"electrons_per_atom": 1.6, "centre_eV": -0.35, "lower_mark_eV": -0.7, "upper_mark_eV": -0.1}, "I 5p": {"electrons_per_atom": 5.7, "centre_eV": -2.02, "lower_mark_eV": -2.1, "upper_mark_eV": -1.9}}, "shares_within_0.3_eV_of_the_valence_band_top_percent": {"H 1s": 84, "I 5p": 1, "the rest": 15}, "shares_within_0.3_eV_of_the_conduction_band_bottom_percent": {"H 1s": 3, "I 5p": 1, "the rest": 96}, "shares_of_the_highest_filled_state_percent": {"H 1s": 92, "the rest": 8}, "shares_of_the_lowest_empty_state_percent": {"I 5p": 4, "the rest": 96}}, "structure": {"cell": {"a": 8.15, "b": 13.991, "c": 8.073, "beta": 110.01}, "sites": [["Cs", "4i", 0.2296, 0, 0.7837], ["Cs", "8j", 0.2168, 0.1878, 0.2405], ["H", "2a", 0, 0, 0], ["H", "4g", 0, 0.341, 0], ["H", "4h", 0, 0.1704, 0.5], ["I", "2d", 0, 0.5, 0.5]], "relaxed_in": "r²SCAN+rVV10", "starting_structure": "a calculated one from the Alexandria database"}, "ground_state": {"method": "r²SCAN+rVV10", "program": "our DFT code", "energy_above_hull_meV_per_atom": 49, "magnetic_order": "none"}, "notes_on_the_results": {"notes": ["The highest energy at which Cs 5p holds most of the states is −7.90 eV, and the next band begins 5.75 eV above that.", "The rest of the states lies in shells that aren't named, such as most elements' outer s, or in no orbital, as between the atoms. At the conduction-band bottom it is so large that the named shells are a poor description. Most metals' empty p shells aren't projected on, so their neighbours' counts and shares take in part of that weight."]}, "run_times": {"this_property": ["Our DFT code, r²SCAN+rVV10 single point with density of states (12 atoms, 4×4×4 k-mesh, 648-point k-mesh for the density of states): 56 s on 16 vCPUs (Intel Xeon)."]}}